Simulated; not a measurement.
{"formula": "NiPo", "space_group": "P6_3/mmc", "property": "plasma frequency and Fermi velocity", "method": {"name": "r²SCAN", "program": "The DFT code and BoltzTraP2 26.3.1", "known_error": "In our tests on 28 metals, its plasma frequencies missed the measured ones by 13% in the median and were mostly too high, most of all in the magnets Fe and FeSn, at 1.7 and 2.6 times the measured."}, "notes": ["BoltzTraP2 interpolated the bands from 8800 irreducible k-points. The sums over the Fermi surface are at 300 K, without spin–orbit coupling. The plasma frequency is Drude's, unscreened. All electrons are taken to have one mean free path λ, which isn't calculated. Correlations that make electrons heavier are left out.", "The remaining notes are on the crystal's structure and ground state.", "Nearly all the compounds of Po from which the hull is built are copies of like elements' compounds, so a missing competing phase is likelier than usual."], "caution": "The crystal's structure or ground state is in some doubt; see the notes after the results.", "values": {"plasma_frequency_eV": 6.14, "rms_fermi_velocity_1e5_m_per_s": 6.71, "resistivity_times_mean_free_path_1e-16_ohm_m2": 9.27, "lowest_plasma_frequency_eV": 5.94, "highest_plasma_frequency_eV": 6.53, "resistivity_times_mean_free_path_along_best_axis_1e-16_ohm_m2": 7.83, "resistivity_times_mean_free_path_along_worst_axis_1e-16_ohm_m2": 10.2}, "structure": {"cell": {"a": 4.171, "c": 5.358}, "sites": [["Ni", "2a", 0, 0, 0], ["Po", "2c", "1/3", "2/3", 0.25]], "relaxed_in": "r²SCAN", "starting_structure": "a calculated one from the Materials Cloud three-dimensional crystals database, as copied in the data set Massive Atomic Diversity"}, "ground_state": {"method": "r²SCAN", "program": "dft", "energy_above_hull_meV_per_atom": 102, "magnetic_order": "none"}, "notes_on_the_results": {"notes": ["The plasma frequency is 5.94 eV in the ab plane and 6.53 along c, with a root mean square of 6.14. On their own k-mesh, these sums have 0.65 states per eV and atom at the Fermi level.", "The resistivity times λ is 10.2 × 10⁻¹⁶ Ω m² in the ab plane and 7.83 along c, with a harmonic mean of 9.27.", "The remaining notes are on the crystal's structure and ground state.", "One compound that might be among its lowest competing phases, Ni₂₃Po₄₂ (structure by analogy, space group P-1, with 65 atoms in its primitive cell), went uncalculated, so the energy above the hull may be too low.", "Another structure of this formula, one built by analogy with a form of NiTe, in space group R-3m, lies 10 meV per atom below the crystal."]}, "run_times": {"this_property": ["r²SCAN single point with band energies, 8 runs (4 atoms, 800 k-points): from 13 s (bands at 80 k-points) to 29 s (bands at 468 k-points) on 4 vCPUs (AMD EPYC), summing to 2.9 min.", "r²SCAN single point with band energies, 7 runs (4 atoms, 800 k-points): from 17 s (bands at 1,656 k-points) to 33 s (bands at 2,200 k-points) on 16 vCPUs (AMD EPYC), summing to 2.9 min.", "BoltzTraP2, band interpolation and Boltzmann transport, 4 runs (4 atoms): from 8 s (5 bands, 80 irreducible k-points) to 20 s (6 bands, 1,248 irreducible k-points) on 4 vCPUs (AMD EPYC), summing to 48 s.", "BoltzTraP2, band interpolation and Boltzmann transport, 2 runs (4 atoms, 6 bands): 91 s (3,312 irreducible k-points) and 9.1 min (8,800 irreducible k-points) on 32 vCPUs (AMD EPYC).", "Together these used 6.6 vCPU-hours."]}}